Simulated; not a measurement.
{"material": "HfO2 with W on 12.5% of the cation sites and compensating vacancies on 6.25% of the cation sites, stress-free", "wanted": "its permittivity, stiffness and piezoelectric constants", "series": ["Fluorite oxides with 4 W on cation sites and 2 cation vacancies, in a cell of 32 formula units, stress-free: the host changes", "HfO2 with 2n W on cation sites and n cation vacancies, in a cell of 32 formula units, stress-free: the number n changes"], "method": "Plane-wave PAW DFT in our DFT code, at 0 K, in a neutral periodic cell of 32 formula units, Hf26W4O64, with a smooth cutoff centred at 570 eV (510 in HSE06). Structures were searched with the learned potential PET-MAD, and relaxed on the forces of r²SCAN+rVV10. The cations are in one fixed quasi-random arrangement. Vacancies and guest anions are on the lowest sites that a search of each stress-free phase found. The search for the tetragonal phase leans against forms in which Hf and Zr lose their eighth bond, so such a form can lie lower. The cell's edges are relaxed and its angles held, but for the monoclinic one. Values in r²SCAN, PBEsol, LDA and HSE06 are each relaxed again in that functional, on its own lattice. Gaps are between the last filled and the first empty level on four k-points that include Γ, after a search for lower electronic states. Optical permittivities and Born charges are by perturbation theory, on k-points that our DFT code refines. The ions' harmonic response, the stiffness and the Berry phases are by finite differences on the k-point (¼, ¼, ¼), and in HSE06 on those four points.", "definitions": "Permittivities are relative and at fixed strain, stiffnesses are at fixed field, and piezoelectric constants are the proper ones. All are those of one domain, with no part from moving walls, hopping defects or a change of phase. Axes 1, 2 and 3 are x, y and z, which lie along or near each cell's a, b and c. In the polar phase a is the long axis, and c points along the polarisation as counted from the fluorite structure. The tetragonal phase has a cell like the fluorite's, and its fourfold axis is that of its largest shift, which is usually a. d33f is along c, with the plane across it clamped. A mean is a third of the trace. The effective polar frequency is that at which one vibration with all the Born charges' strength would give the ions' part of the permittivity. The shifts are means along axis 3, for a field or a strain along it, and linearity is tested only there. Coordinations are Hoppe's effective ones.", "known_errors": ["Mean errors of r²SCAN+rVV10 against measurements at room temperature, with marks that were set beforehand: monoclinic and polar fluorites' static permittivity, 17% on 4 values (mark 25%); bulk yttria-stabilised zirconia's static permittivity, 21% on 4 values (mark 20%) and 44% on 1 change with doping, which misses; doped tetragonal and cubic films' static permittivity, 41% on 6 values (mark 25%), which misses; yttria-stabilised zirconia's optical permittivity, 9% on 1 value (mark 10%).", "For HfO2 and its alloys alone, the sizes were off by these amounts: static permittivity −31 to +145% (8 values).", "For ZrO2 and its alloys alone, the sizes were off by these amounts: static permittivity −11 to +27% (6 values); optical permittivity +9% (1 value).", "Laboratories differ by up to about half on these permittivities. Stiffnesses, piezoelectric constants, strained films and uncompensated vacancies weren't checked against measurements.", "Against denser k-meshes, in one or two doped cells, the semilocal permittivities, stiffnesses and e33 moved by 0.2% at most, and the shears' e by under 2%, but the one k-point splits tetragonal HfO2's two equal principal values by up to 6%.", "In 16 polar cells VASP, along our DFT code's patterns of shifts, differed on average by 2.9% in the ions' part of ε33, 3.7% in e33 and 0.6% in C33.", "In 3 doped hafnias, the standard deviation between two or three quasi-random arrangements was 0 to 2% in the monoclinic phase's mean static permittivity, 1 to 5% in the polar one's, 18 to 39% in the tetragonal one's and 7 to 43% in e33.", "In 5 doped zirconias, the standard deviation between two or three quasi-random arrangements was 0 to 1% in the monoclinic phase's mean static permittivity, 1 to 10% in the polar one's, 2 to 7% in the tetragonal one's and 3 to 32% in e33."], "doubts": ["Some of these results are doubtful; see the notes after them."], "phases": {"polar orthorhombic (Pca2₁)": {"mean_static_permittivity": {"r²SCAN+rVV10": 24.2, "r²SCAN": 25.0, "PBEsol": 25.8, "LDA": 23.6, "HSE06": 25.9}, "static_permittivity_11_22_33": {"r²SCAN+rVV10": [20.4, 26.0, 26.4], "r²SCAN": [20.9, 26.6, 27.7], "PBEsol": [21.7, 28.0, 27.8], "LDA": [20.4, 24.9, 25.6], "HSE06": [20.8, 26.4, 30.4]}, "mean_optical_permittivity": {"r²SCAN+rVV10": 4.83, "r²SCAN": 4.76, "PBEsol": 5.25, "LDA": 5.32, "HSE06": 4.43}, "e33_C_per_m2": {"r²SCAN+rVV10": -1.79, "r²SCAN": -1.64, "PBEsol": -1.68, "LDA": -1.76}, "e31_C_per_m2": {"r²SCAN+rVV10": -3.12, "r²SCAN": -3.09, "PBEsol": -2.85, "LDA": -2.59}, "e32_C_per_m2": {"r²SCAN+rVV10": -2.09, "r²SCAN": -1.99, "PBEsol": -2.08, "LDA": -2.31}, "e15_C_per_m2": {"r²SCAN+rVV10": -0.65, "r²SCAN": -0.73, "PBEsol": -0.59, "LDA": -0.37}, "e24_C_per_m2": {"r²SCAN+rVV10": 0.41, "r²SCAN": 0.36, "PBEsol": 0.51, "LDA": 0.63}, "d33_pm_per_V": {"r²SCAN+rVV10": -2.9, "r²SCAN": -2.6, "PBEsol": -2.5, "LDA": -2.3}, "d31_pm_per_V": {"r²SCAN+rVV10": -12.8, "r²SCAN": -14.4, "PBEsol": -10.9, "LDA": -7.2}, "d32_pm_per_V": {"r²SCAN+rVV10": -1.8, "r²SCAN": -1.6, "PBEsol": -2.6, "LDA": -4.4}, "d15_pm_per_V": {"r²SCAN+rVV10": -12.1, "r²SCAN": -19.6, "PBEsol": -12.1, "LDA": -4.9}, "d24_pm_per_V": {"r²SCAN+rVV10": 5.3, "r²SCAN": 7.3, "PBEsol": 8.1, "LDA": 8.8}, "d33f_pm_per_V": {"r²SCAN+rVV10": -5.52, "r²SCAN": -5.38, "PBEsol": -5.39, "LDA": -5.34}, "C11_C22_C33_GPa": {"r²SCAN+rVV10": [225, 326, 331], "r²SCAN": [206, 319, 325], "PBEsol": [230, 310, 317], "LDA": [276, 316, 335]}, "C23_C13_C12_GPa": {"r²SCAN+rVV10": [103, 55, 95], "r²SCAN": [101, 52, 92], "PBEsol": [100, 63, 96], "LDA": [101, 82, 98]}, "C44_C55_C66_GPa": {"r²SCAN+rVV10": [73, 53, 101], "r²SCAN": [64, 36, 87], "PBEsol": [66, 48, 94], "LDA": [75, 70, 110]}, "Hill_bulk_and_shear_moduli_GPa": {"r²SCAN+rVV10": [150, 83], "r²SCAN": [143, 71], "PBEsol": [150, 77], "LDA": [165, 92]}, "gap_eV": {"r²SCAN+rVV10": 3.19, "r²SCAN": 3.23, "PBEsol": 2.8, "LDA": 2.68, "HSE06": 4.42}, "lattice_constants_A": {"r²SCAN+rVV10": [5.258, 4.996, 5.051], "r²SCAN": [5.3, 5.007, 5.072], "PBEsol": [5.253, 5.0, 5.05], "LDA": [5.187, 4.959, 5.003], "HSE06": [5.309, 5.012, 5.078]}, "no_value": {"HSE06": "It's unstable against some strain, so nothing that rests on its stiffness is given."}, "what_explains_them_in_r²SCAN+rVV10": {"volume_per_cation_site_A3": 33.17, "density_g_per_cm3": 10.013, "by_element": {"W": {"coordination": 5.0, "bond_A": 1.891, "bader_charge_e": 3.09, "mean_born_charge_e": 6.26, "shift_against_O_pm_per_MV_per_cm": 0.61, "shift_against_O_pm_per_percent_of_strain": -1.25}, "Hf": {"coordination": 6.5, "bond_A": 2.118, "bader_charge_e": 2.73, "mean_born_charge_e": 5.28, "shift_against_O_pm_per_MV_per_cm": 0.99, "shift_against_O_pm_per_percent_of_strain": -1.23}, "O": {"coordination": 2.9, "bond_A": 2.073, "bader_charge_e": -1.3, "mean_born_charge_e": -2.53}}, "largest_shear_stress_that_the_held_shape_leaves_GPa": 1.0, "anions'_mean_polar_shift_A": 0.239, "vacancies'_and_guest_anions'_sites": [{"what": "cation vacancy", "bonded_sites": ["O", "O", "O", "O", "O", "O", "O"], "nearest_dopant_A": 3.4, "nearest_vacancy_A": 3.7}, {"what": "cation vacancy", "bonded_sites": ["O", "O", "O", "O", "O", "O", "O"], "nearest_dopant_A": 3.4, "nearest_vacancy_A": 3.7}], "effective_polar_frequency_per_cm": 287, "ions'_part_of_the_permittivity_33": {"linear": 21.6, "between fields of ±1 MV/cm": 21.7}, "with_the_ions_clamped": {"e33_C_per_m2": 0.54, "C33_GPa": 447}, "ions'_part_of_e33_C_per_m2": {"linear": -2.33, "between strains of ±0.5%": -2.35}}}, "tetragonal (P4₂/nmc)": {"mean_static_permittivity": {"r²SCAN+rVV10": 27.2, "r²SCAN": 27.6, "HSE06": 26.6}, "static_permittivity's_principal_values": {"r²SCAN+rVV10": [23.6, 28.2, 29.9], "r²SCAN": [24.6, 27.9, 30.4], "HSE06": [23.8, 26.7, 29.1]}, "mean_optical_permittivity": {"r²SCAN+rVV10": 4.89, "r²SCAN": 4.86, "HSE06": 4.51}, "Hill_bulk_and_shear_moduli_GPa": {"r²SCAN+rVV10": [199, 75]}, "gap_eV": {"r²SCAN+rVV10": 2.93, "r²SCAN": 2.96, "HSE06": 4.12}, "lattice_constants_A": {"r²SCAN+rVV10": [5.097, 5.05, 5.142], "r²SCAN": [5.114, 5.063, 5.158], "HSE06": [5.113, 5.064, 5.159]}, "share_of_Hf_and_Zr_with_eight_bonds_of_those_that_vacancies_allow": {"r²SCAN+rVV10": 0.46, "r²SCAN": 0.42, "HSE06": 0.42}, "no_value": {"PBEsol": "It distorted past our own limits for counting it as that phase. It ended 0.42 Å rms from the pure tetragonal phase, with 6 atoms over 0.7 Å from its sites, and 28% of the way to the polar phase.", "LDA": "It distorted past our own limits for counting it as that phase. It ended 0.42 Å rms from the pure tetragonal phase, with 6 atoms over 0.7 Å from its sites, and 29% of the way to the polar phase."}, "what_explains_them_in_r²SCAN+rVV10": {"volume_per_cation_site_A3": 33.09, "density_g_per_cm3": 10.038, "by_element": {"W": {"coordination": 5.5, "bond_A": 1.897, "bader_charge_e": 3.13, "mean_born_charge_e": 6.61, "shift_against_O_pm_per_MV_per_cm": 0.82}, "Hf": {"coordination": 6.7, "bond_A": 2.135, "bader_charge_e": 2.74, "mean_born_charge_e": 5.32, "shift_against_O_pm_per_MV_per_cm": 0.9}, "O": {"coordination": 3.0, "bond_A": 2.085, "bader_charge_e": -1.31, "mean_born_charge_e": -2.57}}, "largest_shear_stress_that_the_held_shape_leaves_GPa": 1.3, "anions'_mean_tetragonal_shift_along_a_b_c_A": [0.19, 0.02, 0.21], "vacancies'_and_guest_anions'_sites": [{"what": "cation vacancy", "bonded_sites": ["O", "O", "O", "O", "O", "O", "O", "O"], "nearest_dopant_A": 3.6, "nearest_vacancy_A": 7.2}, {"what": "cation vacancy", "bonded_sites": ["O", "O", "O", "O", "O", "O", "O", "O"], "nearest_dopant_A": 3.6, "nearest_vacancy_A": 7.2}], "effective_polar_frequency_per_cm": 270, "ions'_part_of_the_permittivity_33": {"linear": 22.0, "between fields of ±1 MV/cm": 22.2}}}, "monoclinic (P2₁/c)": {"mean_static_permittivity": {"r²SCAN+rVV10": 18.2, "r²SCAN": 18.4, "PBEsol": 19.1, "LDA": 18.4, "HSE06": 17.7}, "static_permittivity's_principal_values": {"r²SCAN+rVV10": [15.8, 18.7, 20.1], "r²SCAN": [15.8, 19.2, 20.2], "PBEsol": [16.6, 19.5, 21.0], "LDA": [15.7, 18.5, 20.8], "HSE06": [15.2, 18.6, 19.3]}, "mean_optical_permittivity": {"r²SCAN+rVV10": 4.73, "r²SCAN": 4.68, "PBEsol": 5.12, "LDA": 5.21, "HSE06": 4.34}, "Hill_bulk_and_shear_moduli_GPa": {"r²SCAN+rVV10": [164, 85]}, "gap_eV": {"r²SCAN+rVV10": 3.04, "r²SCAN": 3.09, "PBEsol": 2.69, "LDA": 2.6, "HSE06": 4.28}, "lattice_constants_A": {"r²SCAN+rVV10": [5.267, 5.084, 5.148], "r²SCAN": [5.306, 5.109, 5.149], "PBEsol": [5.274, 5.092, 5.145], "LDA": [5.192, 5.036, 5.118], "HSE06": [5.318, 5.121, 5.146]}, "what_explains_them_in_r²SCAN+rVV10": {"angles_deg": [90.0, 90.0, 99.7], "volume_per_cation_site_A3": 33.98, "density_g_per_cm3": 9.775, "by_element": {"W": {"coordination": 4.9, "bond_A": 1.899, "bader_charge_e": 3.09, "mean_born_charge_e": 6.38, "shift_against_O_pm_per_MV_per_cm": 0.53}, "Hf": {"coordination": 6.6, "bond_A": 2.117, "bader_charge_e": 2.72, "mean_born_charge_e": 5.2, "shift_against_O_pm_per_MV_per_cm": 0.53}, "O": {"coordination": 3.1, "bond_A": 2.081, "bader_charge_e": -1.3, "mean_born_charge_e": -2.51}}, "largest_shear_stress_that_the_held_shape_leaves_GPa": 0.5, "vacancies'_and_guest_anions'_sites": [{"what": "cation vacancy", "bonded_sites": ["O", "O", "O", "O", "O", "O", "O"], "nearest_dopant_A": 3.3, "nearest_vacancy_A": 8.4}, {"what": "cation vacancy", "bonded_sites": ["O", "O", "O", "O", "O", "O", "O"], "nearest_dopant_A": 3.3, "nearest_vacancy_A": 8.4}], "effective_polar_frequency_per_cm": 341, "ions'_part_of_the_permittivity_33": {"linear": 14.3, "between fields of ±1 MV/cm": 14.3}}}}, "changes": {"from": "HfO2, stress-free", "the polar phase's mean static permittivity": {"r²SCAN+rVV10": 3.3, "r²SCAN": 3.4, "PBEsol": 3.5, "LDA": 2.5, "HSE06": 5.1, "methods_agree_on_the_sign": "yes"}, "the polar phase's e33, in C/m²": {"r²SCAN+rVV10": -0.39, "r²SCAN": -0.37, "PBEsol": -0.34, "LDA": -0.29, "methods_agree_on_the_sign": "yes"}, "the polar phase's d33 with its plane clamped, in pm/V": {"r²SCAN+rVV10": -2.1, "r²SCAN": -2.28, "PBEsol": -1.97, "LDA": -1.7, "methods_agree_on_the_sign": "yes"}, "the tetragonal phase's mean static permittivity": {"r²SCAN+rVV10": -52.4, "r²SCAN": -94.5, "HSE06": -54.7, "methods_agree_on_the_sign": "yes"}, "the monoclinic phase's mean static permittivity": {"r²SCAN+rVV10": 0.9, "r²SCAN": 0.8, "PBEsol": 0.9, "LDA": 0.9, "HSE06": 0.7, "methods_agree_on_the_sign": "yes"}}, "r²SCAN+rVV10_structure_of_the_polar_phase": {"cell_A": [[10.515, 0.0, 0.0], [0.0, 9.991, 0.0], [0.0, 0.0, 10.102]], "fractional_positions": {"W": "0.9605 0.0011 0.0048; 0.7709 0.4868 0.7630; 0.4685 0.5023 0.4906; 0.5380 0.2330 0.2123", "Hf": "0.9756 0.9920 0.4948; 0.0172 0.7643 0.7518; 0.0138 0.7657 0.2546; 0.9848 0.4886 0.0004; 0.9825 0.4988 0.5008; 0.0204 0.2570 0.7504; 0.0052 0.2587 0.2529; 0.7643 0.9887 0.7520; 0.7339 0.7676 0.0115; 0.7403 0.7625 0.4905; 0.7719 0.4952 0.2409; 0.7420 0.2554 0.5034; 0.4815 0.9747 0.9958; 0.4893 0.9933 0.5058; 0.5131 0.7535 0.7492; 0.5234 0.7700 0.2500; 0.4877 0.4889 0.0085; 0.5353 0.2560 0.7619; 0.2669 0.9929 0.7533; 0.2619 0.9918 0.2464; 0.2285 0.7557 0.0043; 0.2330 0.7667 0.5006; 0.2710 0.4921 0.7556; 0.2543 0.4920 0.2491; 0.2384 0.2536 0.0001; 0.2261 0.2512 0.4949", "O": "0.8665 0.8568 0.8787; 0.8834 0.8551 0.6289; 0.8791 0.8438 0.3823; 0.8973 0.8531 0.1122; 0.9309 0.5900 0.8158; 0.8091 0.5878 0.5862; 0.9306 0.5947 0.3262; 0.8199 0.5951 0.0695; 0.8638 0.3665 0.8661; 0.8980 0.3605 0.6260; 0.8552 0.3655 0.3775; 0.8943 0.3676 0.1303; 0.9432 0.0821 0.8249; 0.8185 0.0921 0.5812; 0.9295 0.1069 0.3412; 0.8231 0.0815 0.0443; 0.6158 0.8796 0.8737; 0.6348 0.8869 0.6270; 0.6069 0.8866 0.3876; 0.6228 0.8950 0.1221; 0.6932 0.6473 0.8156; 0.5585 0.6411 0.5709; 0.6828 0.6601 0.3176; 0.5716 0.6569 0.0715; 0.6224 0.4143 0.8768; 0.6718 0.3785 0.6515; 0.6022 0.4165 0.4216; 0.6107 0.4039 0.1605; 0.6822 0.1496 0.8121; 0.5701 0.1650 0.5671; 0.6721 0.1957 0.3133; 0.5670 0.1528 0.0617; 0.3647 0.8502 0.8749; 0.3876 0.8559 0.6258; 0.3646 0.8714 0.3754; 0.3781 0.8481 0.1261; 0.4333 0.5929 0.8298; 0.3151 0.5993 0.5786; 0.4272 0.5996 0.3336; 0.3195 0.5832 0.0752; 0.3717 0.3516 0.8823; 0.4177 0.3828 0.6295; 0.3446 0.3831 0.3952; 0.3872 0.3403 0.1410; 0.4363 0.0858 0.8194; 0.3201 0.0950 0.5718; 0.4373 0.1129 0.3100; 0.3182 0.0832 0.0655; 0.1137 0.8949 0.8832; 0.1368 0.8949 0.6296; 0.1189 0.9017 0.3768; 0.1332 0.8924 0.1293; 0.1803 0.6559 0.8255; 0.0674 0.6631 0.5732; 0.1813 0.6612 0.3266; 0.0727 0.6489 0.0802; 0.1177 0.3919 0.8768; 0.1489 0.3905 0.6273; 0.1023 0.3927 0.3753; 0.1389 0.3824 0.1239; 0.1876 0.1609 0.8219; 0.0685 0.1567 0.5763; 0.1845 0.1635 0.3147; 0.0627 0.1421 0.0681"}}, "notes_on_the_results": {"doubts": ["In HSE06 the polar cell would deform if it were wholly free, so its permittivity is only that of a held cell.", "The polar phase's softest strain has a modulus of 52 GPa in r²SCAN+rVV10, 33 GPa in r²SCAN, 46 GPa in PBEsol and 65 GPa in LDA, so the constants d that involve it are uncertain.", "In every method the tetragonal cell has distorted with the cell's own period, and only 42 to 46% of the Hf and Zr that could have eight bonds keep them. That can halve its permittivity."]}, "run_times": ["one phase's search with PET-MAD, and its r²SCAN+rVV10 relaxations in our DFT code, 6 runs (94 atoms): 682 to 4,305 s each on 8 vCPUs (AMD EPYC).", "r²SCAN+rVV10 relaxations and responses to fields and strains, for 3 phases, in our DFT code (94 atoms): 4,344 s on 16 vCPUs (AMD EPYC).", "the phases relaxed again in r²SCAN, in our DFT code, with steps from PET-MAD (94 atoms): 208 s on 8 vCPUs (AMD EPYC).", "r²SCAN relaxations and responses to fields and strains, for 3 phases, in our DFT code (94 atoms): 2,892 s on 16 vCPUs (AMD EPYC).", "the phases relaxed again in PBEsol, in our DFT code, with steps from PET-MAD (94 atoms): 159 s on 8 vCPUs (AMD EPYC).", "PBEsol relaxations and responses to fields and strains, for 2 phases, in our DFT code (94 atoms): 1,498 s on 16 vCPUs (AMD EPYC).", "the phases relaxed again in LDA, in our DFT code, with steps from PET-MAD (94 atoms): 294 s on 8 vCPUs (AMD EPYC).", "LDA relaxations and responses to fields and strains, for 2 phases, in our DFT code (94 atoms): 1,312 s on 16 vCPUs (AMD EPYC).", "HSE06 relaxations and responses to fields and strains, for 3 phases, in our DFT code (94 atoms): 558 s on one H200."]}